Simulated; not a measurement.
{"formula": "Sc3TaAl8", "space_group": "R3m", "property": "plasma frequency and Fermi velocity", "method": {"name": "r²SCAN", "program": "The DFT code and BoltzTraP2 26.3.1", "known_error": "In our tests on 28 metals, its plasma frequencies missed the measured ones by 13% in the median and were mostly too high, most of all in the magnets Fe and FeSn, at 1.7 and 2.6 times the measured."}, "notes": ["BoltzTraP2 interpolated the bands from 728 irreducible k-points. The sums over the Fermi surface are at 300 K, without spin–orbit coupling. The plasma frequency is Drude's, unscreened. All electrons are taken to have one mean free path λ, which isn't calculated. Correlations that make electrons heavier are left out."], "values": {"plasma_frequency_eV": 2.64, "rms_fermi_velocity_1e5_m_per_s": 3.51, "resistivity_times_mean_free_path_1e-16_ohm_m2": 25.7, "lowest_plasma_frequency_eV": 2.06, "highest_plasma_frequency_eV": 2.88, "resistivity_times_mean_free_path_along_best_axis_1e-16_ohm_m2": 21.6, "resistivity_times_mean_free_path_along_worst_axis_1e-16_ohm_m2": 41.7}, "structure": {"cell": {"a": 5.264, "c": 25.837}, "sites": [["Sc", "3a", 0, 0, 0], ["Sc", "3a", 0, 0, 0.126], ["Sc", "3a", 0, 0, 0.5028], ["Ta", "3a", 0, 0, 0.626], ["Al", "3a", 0, 0, 0.3135], ["Al", "3a", 0, 0, 0.8136], ["Al", "9b", 0.1664, 0.8336, 0.8986], ["Al", "9b", 0.1673, 0.8327, 0.3951]], "relaxed_in": "r²SCAN", "starting_structure": "a calculated one from the Alexandria database"}, "ground_state": {"method": "r²SCAN", "program": "dft", "energy_above_hull_meV_per_atom": 31, "magnetic_order": "none"}, "notes_on_the_results": {"notes": ["The plasma frequency is 2.88 eV in the ab plane and 2.06 along c, with a root mean square of 2.64. On their own k-mesh, these sums have 0.37 states per eV and atom at the Fermi level.", "The resistivity times λ is 21.6 × 10⁻¹⁶ Ω m² in the ab plane and 41.7 along c, with a harmonic mean of 25.7."]}, "run_times": {"this_property": ["r²SCAN single point with band energies (12 atoms, 256 k-points, bands at 48 k-points): 19 s on 4 vCPUs (AMD EPYC).", "r²SCAN single point with band energies, 6 runs (12 atoms, 256 k-points): from 11 s (bands at 132 k-points) to 20 s (bands at 728 k-points) on 16 vCPUs (AMD EPYC), summing to 96 s.", "BoltzTraP2, band interpolation and Boltzmann transport, 4 runs (12 atoms, 5 bands): from 3 s (48 irreducible k-points) to 4 s (728 irreducible k-points) on 4 vCPUs (AMD EPYC), summing to 13 s.", "Together these used 28 vCPU-minutes."]}}